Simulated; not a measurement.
{"formula": "CsPb2Br5", "space_group": "I4/mcm", "property": "relaxed structure and ground state", "method": {"name": "rev-vdW-DF2", "program": "VASP 6.6.1", "in_general": "The crystal is relaxed with density functional theory in VASP, a plane-wave PAW code, using rev-vdW-DF2, a nonlocal van der Waals functional, with spin. DFT starts from a learned potential's guess (PET-MAD or PET-OMat) where that lies near the starting structure, and from the starting structure too where the guess goes far. A few collinear magnetic orders are tried wherever a moment survives, and the relaxation keeps the starting symmetry unless such an order lowers it. All this is at 0 K, for perfectly ordered crystals, without zero-point energy, spin–orbit coupling or a Hubbard U. VASP gives the energies, forces and stresses, and our own optimiser moves the atoms and the cell, with the stress corrected for the finite cutoff.", "caveats": ["Spin–orbit coupling, which is left out, may narrow this gap. In our tests on 186 insulators with lead, pooled over methods from PBE and r²SCAN to hybrids and G₀W₀, it took 0.3 eV off the gap in the median, and up to 1.4."]}, "values": {"volume_Å3_per_atom": 33.69, "density_g_per_cm3": 5.83, "formation_energy_eV_per_atom": -1.2, "band_gap_eV": 2.98, "least_direct_gap_eV": 3.19, "magnetic_order": "none"}, "structure": {"cell": {"a": 8.491, "c": 14.956}, "sites": [["Cs", "4a", 0, 0, 0.25], ["Pb", "8h", 0.1644, 0.6644, 0], ["Br", "4c", 0, 0, 0], ["Br", "16l", 0.1515, 0.6515, 0.3685]], "relaxed_in": "rev-vdW-DF2", "starting_structure": "a calculated one from the Materials Project", "before_relaxation": {"space_group": "I4/mcm", "cell": {"a": 8.537, "c": 15.586}, "sites": [["Cs", "4a", 0, 0, 0.25], ["Pb", "8h", 0.1674, 0.6674, 0], ["Br", "4c", 0, 0, 0], ["Br", "16l", 0.1538, 0.6538, 0.3736]]}}, "notes_on_the_results": {"notes": ["Relaxed CsPb₂Br₅: space group I4/mcm, 16 atoms in the primitive cell, 33.69 Å³ per atom, 5.83 g/cm³", "Neighbours: Cs has 10 Br (8 at 3.68 and 2 at 3.74 Å). Pb has 8 Br (2 at 2.96, 2 at 3.17 and 4 at 3.33 Å). Br1 has 4 Pb at 3.17 Å and 2 Cs at 3.74 Å. Br2 has 3 Pb (1 at 2.96 and 2 at 3.33 Å) and 2 Cs at 3.68 Å. The shortest Pb–Pb distance is 3.95 Å.", "Formation energy: −1.200 eV per atom, from bcc Cs (space group Im-3m), fcc Pb (space group Fm-3m) and solid Br₂ (space group Cmce).", "Magnetism: no moments survive from a start with parallel spins.", "Band gap (rev-vdW-DF2): 2.98 eV, indirect, from a point near k = (0.5, 0, 0.03) to the zone-boundary point k = (0, 0, 1). The least direct gap is 3.19 eV, at a point near k = (0.07, 0.07, 1). Spin–orbit coupling, which is left out, may narrow this gap. In our tests on 186 insulators with lead, pooled over methods from PBE and r²SCAN to hybrids and G₀W₀, it took 0.3 eV off the gap in the median, and up to 1.4. Here k is in the reciprocal axes of the conventional cell."]}, "run_times": {"this_calculation": ["The learned potential PET-MAD, first guess at the structure, which DFT may not use (16 atoms): 8 s on 4 vCPUs (AMD EPYC).", "VASP, rev-vdW-DF2 single point, 2 runs (16 atoms): 64 s (16 k-points, spin-polarised, light settings) and 1.8 min (36 k-points) on 32 vCPUs.", "The learned potential PET-OMat, finite-difference Hessian to precondition DFT's relaxation (16 atoms): 10 s on 4 vCPUs (Intel Xeon).", "VASP, rev-vdW-DF2 relaxation (16 atoms, 16 k-points, 5 steps): 3.9 min on 32 vCPUs (Intel Xeon).", "VASP, rev-vdW-DF2 single point with band energies (16 atoms, 16 k-points, bands at 69 k-points): 4.3 min on 32 vCPUs (AMD EPYC).", "Together these used 6.0 vCPU-hours."]}}